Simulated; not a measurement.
{"formula": "BaCoSi", "space_group": "P4/nmm", "property": "magnetic moments under pressure", "method": {"name": "r²SCAN+rVV10, from cells of slightly less and more volume with the shape and atoms relaxed, at 0 K", "program": "dft", "known_error": "In our tests of r²SCAN on three strongly magnetic metals, the net moment's fall with pressure was within 12% of the measured one in two of them, but three times too small in YFe₂, and in 29 crystals whose d ln m/d ln V was 1 or more, another meta-GGA found no magnetic order in half, and typically differed by a factor of two in the rest."}, "notes": ["Its molecules, chains or layers are only weakly bound to one another, so the modulus, and any slope per GPa, is rough."], "caution": "The crystal's structure or ground state is in some doubt; see the notes after the results.", "structure": {"origin_choice": 2, "cell": {"a": 3.915, "c": 9.918}, "sites": [["Ba", "2c", 0.25, 0.25, 0.291], ["Co", "2a", 0.75, 0.25, 0], ["Si", "2c", 0.25, 0.25, 0.8893]], "relaxed_in": "r²SCAN+rVV10", "starting_structure": "a calculated one from the Open Quantum Materials Database"}, "values": {"log_moment_slope_with_log_volume": -2.35, "hydrostatic_bulk_modulus_GPa": 28.7}, "ground_state": {"method": "r²SCAN+rVV10", "program": "dft", "energy_above_hull_meV_per_atom": 0, "magnetic_order": "ferromagnetic"}, "notes_on_the_results": {"notes": ["With 2% less and more volume (steps of 0.02 in ln V), and the shape and atoms relaxed, in the same magnetic order, the pressure changes by +0.61 and −0.54 GPa, which is a bulk modulus of 28.7 GPa. Each 1% of volume changes a by 0.14% and c by 0.71%.", "The integral of the spin density's size, which is 0.12 μB per atom, changes by +4.07% when squeezed and by −5.34% when stretched, so d ln m/d ln V is −2.35. The net moment changes by +0.018 and −0.022 μB per formula unit.", "The remaining notes are on the crystal's structure and ground state.", "DFT often gives a metal weak moments that the real one lacks, so this one's may not be real."]}, "run_times": {"this_property": ["r²SCAN+rVV10 relaxation in a fixed cell, 5 runs (6 atoms, 588 k-points, spin-polarised): from 13 s (1 step) to 22 s (3 steps) on 16 vCPUs (AMD EPYC), summing to 81 s."]}}